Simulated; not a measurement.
{"formula": "CsMgTiBr6", "space_group": "C2", "property": "band gap", "method": {"name": "HSE06, without phonons or spin–orbit coupling", "program": "dft", "known_error": "In our tests on 44 magnetic insulators of 3d metals, HSE06 missed the measured gap, mostly an edge of absorption, by 0.7 eV on average, and was usually too wide."}, "notes": ["HSE06's band edges were sought on its k-mesh, at points where the ground state's bands lie at or near their edges, and where its own levels pointed to a narrower gap. So a place that symmetry doesn't fix is usually taken from those bands, and is only rough.", "Excitations within a partly filled d shell can absorb light far below this gap.", "Coordinates of k are in the reciprocal axes of the conventional cell.", "The remaining notes are on the crystal's structure and ground state.", "The crystal's structure is within 0.1 Å of space group P312.", "r²SCAN+U+rVV10 can choose the wrong magnetic order, or give one to a crystal that really has none.", "A U can give moments to a compound with one d electron that really has none, as it does the metal SrVO₃, and VO₂, whose ions really pair.", "With a U, an order of the d orbitals can distort a crystal far more than it really does."], "caution": "The crystal's structure or ground state is in some doubt; see the notes after the results.", "values": {"band_gap_eV": 2.66, "gap_type": "direct", "valence_top_at": "near k = (0.48, 0.03, −0.48)", "conduction_bottom_at": "near k = (0.48, 0.03, −0.48)", "least_direct_gap_eV": 2.66, "sizes_of_the_largest_moments_within_atomic_spheres_μB": {"Ti": 0.87}}, "structure": {"cell": {"a": 6.791, "b": 11.723, "c": 8.117, "beta": 90.33}, "sites": [["Cs", "2a", 0, 0, 0], ["Mg", "2b", 0, 0.3304, 0.5], ["Ti", "2b", 0, 0.6669, 0.5], ["Br", "4c", 0.1356, 0.5027, 0.6831], ["Br", "4c", 0.1775, 0.8154, 0.6841], ["Br", "4c", 0.1897, 0.1824, 0.6882]], "relaxed_in": "r²SCAN+U+rVV10 (U = 1.4 eV on Ti)", "starting_structure": "a calculated one from the Alexandria database"}, "ground_state": {"method": "r²SCAN+U+rVV10", "program": "dft", "energy_above_hull_meV_per_atom": 51, "band_gap_eV": 1.73, "magnetic_order": "ferromagnetic", "kind_of_order_is_decided_in_this_method": false}, "notes_on_the_results": {"notes": ["Both edges belong to the majority spin.", "The conduction bands are as low at the zone-boundary point k = (0.5, 0.5, −0.5), to within 0.01 eV.", "The remaining notes are on the crystal's structure and ground state.", "The crystal's relaxation began in space group P312 with 9 atoms in the primitive cell, and didn't keep that symmetry.", "The magnetic order is undecided, since the lowest states are too close to rank with confidence.", "The gap depends on the order: in r²SCAN+U+rVV10 and on the same k-points, another state, with opposed spins and no net moment, has a gap that is 0.12 eV wider."]}, "run_times": {"this_property": ["HSE06 single point with band energies (9 atoms, 3×3×3 k-mesh, bands at 6 k-points, spin-polarised): 84 s on 16 vCPUs (Intel Xeon)."]}}